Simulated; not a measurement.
{"material": "amorphous Er₀.₅Ga₀.₅O₀.₉₁N₀.₃₉ on 4H-SiC", "family": "amorphous insulators on GaN and silicon carbide", "design": {"channel": "4H-SiC", "host": "Er", "guest": "Ga", "share": 0.5, "nitrogen": 0.3}, "what": "one periodic stack of amorphous Er₀.₅Ga₀.₅O₀.₉₁N₀.₃₉ and 4H-SiC(0001), with two interfaces", "formula": "Er24Ga24C120H24N22O51Si120", "method": "Quenched from the melt with the learned potential PET-MAD, and partly relaxed in r²SCAN (our DFT code) with the channel's inner planes held. The barriers use this stack's line-up, HSE06 edges for the channel, and dielectric-dependent PBE0 edges for the vibrating glass. The channel is two mirrored halves, whose backs are capped with hydrogen and face each other across a gap.", "check_against_measurements": {"summary": "Barriers for holes were compared with 18 photoemission values from three groups, mostly of simple oxides on GaN. A change of insulator within one group's values was 0.63 eV off, against 1.03 eV for predicting no change, but among the metal oxides alone it was hardly better than predicting no change. Barriers for electrons failed the same check (1.6 eV off, no better than no change), and oxynitrides, the interface's own dipole and the other properties are unchecked.", "properties": {"barrier for holes": {"bar": "missed, with an error in a change of 0.63 eV, where 0.5 was allowed and predicting no change gives 1.03", "least_change_taken_as_resolved": "0.65 eV"}}, "failed": {"barrier for electrons": "an error in a change of 1.63 eV, against a bar of 0.50 and 1.60 for predicting no change"}}, "known_limit": "Against 12 measured cases on GaN and SiC, ten of this method's conduction edges were within about 0.8 eV, as often high as low. MgO's was about 3 eV too low, and that of an oxide of Al and Ti 1.5 eV too high. So a change in the barrier for electrons between insulators was no better than predicting none. Where our DFT code holds a lanthanide's 4f shell in the core, it uses pslibrary's PAW files with an added f projector. That projector was set by agreement with VASP, so a repeat in VASP isn't wholly independent.", "caveats": ["The learned potential treated Er as Y. DFT has Er with its 4f shell in the core, so the edges leave out any 4f levels.", "By our own rule, a cell is partly crystallised if its cations' strongest Bragg peak is over half a perfect crystal's. Glassy ones have 0.15 to 0.4 of it, and some lie between.", "The hybrid's gaps of these glasses can miss those of real films by about 2 eV either way. Silica's is 9.9 eV against a measured 8.9 (Afanas'ev and Stesmans, 2000), and MgO's barriers on GaN are 2.3 eV for holes and 0.1 for electrons, against a measured 1.2 and 2.8 (Supardan and colleagues, 2019)."], "quench_ps": 13.8, "partly_crystallised": false, "strongest_bragg_peak_of_the_cations": 0.18, "barriers_ev": {"electrons": -0.887, "holes": 1.471}, "r2scan_gap_at_one_k_point_ev": 1.943, "largest_force_left_ev_angstrom": 0.104, "structure_from_learned_potential": {"lattice_angstrom": [[9.228, 5.328, 0.0], [-9.228, 5.328, 0.0], [0.0, 0.0, 47.023]], "sites_fractional": [["Si", 0.0035, 0.4988, 0.5843], ["Si", 0.1667, 0.8341, 0.5821], ["Si", 0.0021, 0.0028, 0.5843], ["Si", 0.1685, 0.333, 0.5846], ["Si", 0.335, 0.6683, 0.5788], ["Si", 0.3381, 0.1677, 0.5824], ["Si", 0.5012, 0.5021, 0.5829], ["Si", 0.6653, 0.8324, 0.584], ["Si", 0.5018, 0.0027, 0.5813], ["Si", 0.6688, 0.3333, 0.5831], ["Si", 0.8356, 0.6661, 0.5845], ["Si", 0.8303, 0.1659, 0.5852], ["C", 0.1651, 0.6664, 0.5688], ["C", 0.3324, 0.9994, 0.5686], ["C", 0.1685, 0.168, 0.5704], ["C", 0.3332, 0.4979, 0.5695], ["C", 0.5029, 0.8352, 0.5682], ["C", 0.5035, 0.3365, 0.5697], ["C", 0.669, 0.6668, 0.5703], ["C", 0.8339, 0.0003, 0.5708], ["C", 0.6683, 0.1689, 0.569], ["C", 0.8366, 0.5005, 0.5706], ["C", 0.9996, 0.8344, 0.5706], ["C", 0.0019, 0.332, 0.571], ["Si", 0.1656, 0.6665, 0.5289], ["Si", 0.3328, 0.9997, 0.5289], ["Si", 0.1663, 0.1669, 0.5298], ["Si", 0.3329, 0.4987, 0.5291], ["Si", 0.5013, 0.8342, 0.5287], ["Si", 0.501, 0.334, 0.5294], ["Si", 0.6673, 0.6667, 0.5297], ["Si", 0.8334, 0.0002, 0.5301], ["Si", 0.6673, 0.1673, 0.5293], ["Si", 0.8339, 0.5, 0.5299], ["Si", 0.9995, 0.8336, 0.5297], ["Si", 0.0002, 0.3328, 0.5301], ["C", 0.1667, 0.5, 0.516], ["C", 0.3333, 0.8333, 0.516], ["C", 0.1667, 1.0, 0.516], ["C", 0.3333, 0.3333, 0.516], ["C", 0.5, 0.6667, 0.516], ["C", 0.5, 0.1667, 0.516], ["C", 0.6667, 0.5, 0.516], ["C", 0.8333, 0.8333, 0.516], ["C", 0.6667, 1.0, 0.516], ["C", 0.8333, 0.3333, 0.516], ["C", 0.0, 0.6667, 0.516], ["C", 0.0, 0.1667, 0.516], ["Si", 0.1667, 0.5, 0.4757], ["Si", 0.3333, 0.8333, 0.4757], ["Si", 0.1667, 1.0, 0.4757], ["Si", 0.3333, 0.3333, 0.4757], ["Si", 0.5, 0.6667, 0.4757], ["Si", 0.5, 0.1667, 0.4757], ["Si", 0.6667, 0.5, 0.4757], ["Si", 0.8333, 0.8333, 0.4757], ["Si", 0.6667, 1.0, 0.4757], ["Si", 0.8333, 0.3333, 0.4757], ["Si", 0.0, 0.6667, 0.4757], ["Si", 0.0, 0.1667, 0.4757], ["C", 0.1667, 0.6667, 0.4623], ["C", 0.3333, 0.0, 0.4623], ["C", 0.1667, 0.1667, 0.4623], ["C", 0.3333, 0.5, 0.4623], ["C", 0.5, 0.8333, 0.4623], ["C", 0.5, 0.3333, 0.4623], ["C", 0.6667, 0.6667, 0.4623], ["C", 0.8333, 0.0, 0.4623], ["C", 0.6667, 0.1667, 0.4623], ["C", 0.8333, 0.5, 0.4623], ["C", 0.0, 0.8333, 0.4623], ["C", 0.0, 0.3333, 0.4623], ["Si", 0.1667, 0.6667, 0.4221], ["Si", 0.3333, 0.0, 0.4221], ["Si", 0.1667, 0.1667, 0.4221], ["Si", 0.3333, 0.5, 0.4221], ["Si", 0.5, 0.8333, 0.4221], ["Si", 0.5, 0.3333, 0.4221], ["Si", 0.6667, 0.6667, 0.4221], ["Si", 0.8333, 0.0, 0.4221], ["Si", 0.6667, 0.1667, 0.4221], ["Si", 0.8333, 0.5, 0.4221], ["Si", 0.0, 0.8333, 0.4221], ["Si", 0.0, 0.3333, 0.4221], ["C", 1.0, 0.5, 0.4089], ["C", 0.1667, 0.8333, 0.4089], ["C", 0.0, 0.0, 0.4089], ["C", 0.1667, 0.3333, 0.4089], ["C", 0.3333, 0.6667, 0.4089], ["C", 0.3333, 0.1667, 0.4089], ["C", 0.5, 0.5, 0.4089], ["C", 0.6667, 0.8333, 0.4089], ["C", 0.5, 1.0, 0.4089], ["C", 0.6667, 0.3333, 0.4089], ["C", 0.8333, 0.6667, 0.4089], ["C", 0.8333, 0.1667, 0.4089], ["Si", 1.0, 0.5, 0.3686], ["Si", 0.1667, 0.8333, 0.3686], ["Si", 0.0, 0.0, 0.3686], ["Si", 0.1667, 0.3333, 0.3686], ["Si", 0.3333, 0.6667, 0.3686], ["Si", 0.3333, 0.1667, 0.3686], ["Si", 0.5, 0.5, 0.3686], ["Si", 0.6667, 0.8333, 0.3686], ["Si", 0.5, 1.0, 0.3686], ["Si", 0.6667, 0.3333, 0.3686], ["Si", 0.8333, 0.6667, 0.3686], ["Si", 0.8333, 0.1667, 0.3686], ["C", 0.1667, 0.6667, 0.3552], ["C", 0.3333, 0.0, 0.3552], ["C", 0.1667, 0.1667, 0.3552], ["C", 0.3333, 0.5, 0.3552], ["C", 0.5, 0.8333, 0.3552], ["C", 0.5, 0.3333, 0.3552], ["C", 0.6667, 0.6667, 0.3552], ["C", 0.8333, 0.0, 0.3552], ["C", 0.6667, 0.1667, 0.3552], ["C", 0.8333, 0.5, 0.3552], ["C", 0.0, 0.8333, 0.3552], ["C", 0.0, 0.3333, 0.3552], ["H", 0.1667, 0.6667, 0.3324], ["H", 0.3333, 0.0, 0.3324], ["H", 0.1667, 0.1667, 0.3324], ["H", 0.3333, 0.5, 0.3324], ["H", 0.5, 0.8333, 0.3324], ["H", 0.5, 0.3333, 0.3324], ["H", 0.6667, 0.6667, 0.3324], ["H", 0.8333, 0.0, 0.3324], ["H", 0.6667, 0.1667, 0.3324], ["H", 0.8333, 0.5, 0.3324], ["H", 0.0, 0.8333, 0.3324], ["H", 0.0, 0.3333, 0.3324], ["Si", 0.0054, 0.5024, 0.9981], ["Si", 0.1624, 0.8321, 0.0001], ["Si", 0.0002, 0.0008, 0.0001], ["Si", 0.1656, 0.3351, 0.0008], ["Si", 0.334, 0.6703, 0.0025], ["Si", 0.3347, 0.1716, 0.9999], ["Si", 0.5012, 0.5054, 0.9988], ["Si", 0.6694, 0.8383, 0.0], ["Si", 0.4957, 0.9999, 0.9999], ["Si", 0.6707, 0.336, 0.9973], ["Si", 0.828, 0.6665, 0.9988], ["Si", 0.832, 0.1665, 0.9992], ["C", 0.1654, 0.6673, 0.0137], ["C", 0.3309, 0.0016, 0.0131], ["C", 0.1671, 0.1692, 0.0136], ["C", 0.3333, 0.5012, 0.0135], ["C", 0.5009, 0.8373, 0.0141], ["C", 0.5046, 0.3386, 0.012], ["C", 0.665, 0.6685, 0.0133], ["C", 0.8355, 0.004, 0.0136], ["C", 0.6653, 0.1675, 0.012], ["C", 0.836, 0.5013, 0.0115], ["C", 0.9963, 0.8322, 0.013], ["C", 0.9983, 0.3339, 0.0126], ["Si", 0.1658, 0.6666, 0.0537], ["Si", 0.333, 0.0003, 0.0534], ["Si", 0.1667, 0.167, 0.0536], ["Si", 0.3337, 0.4999, 0.0537], ["Si", 0.5005, 0.8345, 0.0538], ["Si", 0.5015, 0.3347, 0.0528], ["Si", 0.6663, 0.6666, 0.0533], ["Si", 0.8338, 0.0009, 0.0535], ["Si", 0.6663, 0.1669, 0.053], ["Si", 0.8337, 0.5001, 0.0526], ["Si", 0.999, 0.8329, 0.0533], ["Si", 0.9994, 0.3333, 0.0533], ["C", 0.1667, 0.5, 0.0668], ["C", 0.3333, 0.8333, 0.0668], ["C", 0.1667, 1.0, 0.0668], ["C", 0.3333, 0.3333, 0.0668], ["C", 0.5, 0.6667, 0.0668], ["C", 0.5, 0.1667, 0.0668], ["C", 0.6667, 0.5, 0.0668], ["C", 0.8333, 0.8333, 0.0668], ["C", 0.6667, 1.0, 0.0668], ["C", 0.8333, 0.3333, 0.0668], ["C", 0.0, 0.6667, 0.0668], ["C", 0.0, 0.1667, 0.0668], ["Si", 0.1667, 0.5, 0.1071], ["Si", 0.3333, 0.8333, 0.1071], ["Si", 0.1667, 1.0, 0.1071], ["Si", 0.3333, 0.3333, 0.1071], ["Si", 0.5, 0.6667, 0.1071], ["Si", 0.5, 0.1667, 0.1071], ["Si", 0.6667, 0.5, 0.1071], ["Si", 0.8333, 0.8333, 0.1071], ["Si", 0.6667, 1.0, 0.1071], ["Si", 0.8333, 0.3333, 0.1071], ["Si", 0.0, 0.6667, 0.1071], ["Si", 0.0, 0.1667, 0.1071], ["C", 0.1667, 0.6667, 0.1205], ["C", 0.3333, 0.0, 0.1205], ["C", 0.1667, 0.1667, 0.1205], ["C", 0.3333, 0.5, 0.1205], ["C", 0.5, 0.8333, 0.1205], ["C", 0.5, 0.3333, 0.1205], ["C", 0.6667, 0.6667, 0.1205], ["C", 0.8333, 0.0, 0.1205], ["C", 0.6667, 0.1667, 0.1205], ["C", 0.8333, 0.5, 0.1205], ["C", 0.0, 0.8333, 0.1205], ["C", 0.0, 0.3333, 0.1205], ["Si", 0.1667, 0.6667, 0.1606], ["Si", 0.3333, 0.0, 0.1606], ["Si", 0.1667, 0.1667, 0.1606], ["Si", 0.3333, 0.5, 0.1606], ["Si", 0.5, 0.8333, 0.1606], ["Si", 0.5, 0.3333, 0.1606], ["Si", 0.6667, 0.6667, 0.1606], ["Si", 0.8333, 0.0, 0.1606], ["Si", 0.6667, 0.1667, 0.1606], ["Si", 0.8333, 0.5, 0.1606], ["Si", 0.0, 0.8333, 0.1606], ["Si", 0.0, 0.3333, 0.1606], ["C", 1.0, 0.5, 0.1739], ["C", 0.1667, 0.8333, 0.1739], ["C", 0.0, 0.0, 0.1739], ["C", 0.1667, 0.3333, 0.1739], ["C", 0.3333, 0.6667, 0.1739], ["C", 0.3333, 0.1667, 0.1739], ["C", 0.5, 0.5, 0.1739], ["C", 0.6667, 0.8333, 0.1739], ["C", 0.5, 1.0, 0.1739], ["C", 0.6667, 0.3333, 0.1739], ["C", 0.8333, 0.6667, 0.1739], ["C", 0.8333, 0.1667, 0.1739], ["Si", 1.0, 0.5, 0.2142], ["Si", 0.1667, 0.8333, 0.2142], ["Si", 0.0, 0.0, 0.2142], ["Si", 0.1667, 0.3333, 0.2142], ["Si", 0.3333, 0.6667, 0.2142], ["Si", 0.3333, 0.1667, 0.2142], ["Si", 0.5, 0.5, 0.2142], ["Si", 0.6667, 0.8333, 0.2142], ["Si", 0.5, 1.0, 0.2142], ["Si", 0.6667, 0.3333, 0.2142], ["Si", 0.8333, 0.6667, 0.2142], ["Si", 0.8333, 0.1667, 0.2142], ["C", 0.1667, 0.6667, 0.2276], ["C", 0.3333, 0.0, 0.2276], ["C", 0.1667, 0.1667, 0.2276], ["C", 0.3333, 0.5, 0.2276], ["C", 0.5, 0.8333, 0.2276], ["C", 0.5, 0.3333, 0.2276], ["C", 0.6667, 0.6667, 0.2276], ["C", 0.8333, 0.0, 0.2276], ["C", 0.6667, 0.1667, 0.2276], ["C", 0.8333, 0.5, 0.2276], ["C", 0.0, 0.8333, 0.2276], ["C", 0.0, 0.3333, 0.2276], ["H", 0.1667, 0.6667, 0.2503], ["H", 0.3333, 0.0, 0.2503], ["H", 0.1667, 0.1667, 0.2503], ["H", 0.3333, 0.5, 0.2503], ["H", 0.5, 0.8333, 0.2503], ["H", 0.5, 0.3333, 0.2503], ["H", 0.6667, 0.6667, 0.2503], ["H", 0.8333, 0.0, 0.2503], ["H", 0.6667, 0.1667, 0.2503], ["H", 0.8333, 0.5, 0.2503], ["H", 0.0, 0.8333, 0.2503], ["H", 0.0, 0.3333, 0.2503], ["Ga", 0.6477, 0.1512, 0.6369], ["N", 0.3221, 0.7472, 0.738], ["N", 0.4624, 0.7405, 0.9128], ["O", 0.1434, 0.4052, 0.7299], ["Ga", 0.5802, 0.6337, 0.7765], ["O", 0.612, 0.4819, 0.7922], ["O", 0.831, 0.9814, 0.9078], ["O", 0.8293, 0.1709, 0.9632], ["O", 0.2679, 0.9922, 0.9108], ["O", 0.9657, 0.6259, 0.831], ["Ga", 0.3351, 0.3342, 0.9488], ["Er", 0.9839, 0.3069, 0.6513], ["N", 0.626, 0.8852, 0.8538], ["N", 0.7313, 0.8271, 0.7825], ["Ga", 0.8699, 0.2566, 0.8252], ["N", 0.3161, 0.6454, 0.8559], ["Er", 0.0101, 0.2583, 0.7607], ["O", 0.1774, 0.3373, 0.6212], ["Er", 0.0785, 0.5662, 0.7218], ["N", 0.4857, 0.996, 0.9615], ["O", 0.1702, 0.8265, 0.6178], ["O", 0.4018, 0.5882, 0.6894], ["O", 0.5547, 0.282, 0.8569], ["Er", 0.2831, 0.0607, 0.7594], ["O", 0.2023, 0.7321, 0.7977], ["Er", 0.2289, 0.559, 0.9314], ["O", 0.9864, 0.4758, 0.679], ["O", 0.2969, 0.7452, 0.6632], ["O", 0.4436, 0.3366, 0.6736], ["O", 0.6888, 0.3321, 0.9617], ["Er", 0.3298, 0.3839, 0.7155], ["O", 0.0737, 0.9235, 0.7812], ["Er", 0.3866, 0.8918, 0.8927], ["O", 0.9738, 0.0561, 0.739], ["Ga", 0.4266, 0.8183, 0.8347], ["Er", 0.376, 0.3457, 0.7977], ["O", 0.3283, 0.1199, 0.8063], ["O", 0.5832, 0.9203, 0.7153], ["N", 0.539, 0.5965, 0.7368], ["Er", 0.5252, 0.1294, 0.8189], ["O", 0.9601, 0.4748, 0.7646], ["N", 0.8529, 0.0859, 0.6779], ["N", 0.8768, 0.7175, 0.7367], ["Er", 0.9041, 0.569, 0.9332], ["O", 0.5357, 0.1457, 0.7687], ["O", 0.3371, 0.6755, 0.6134], ["Ga", 0.9601, 0.7954, 0.7012], ["N", 0.5092, 0.8979, 0.7995], ["O", 0.0637, 0.4215, 0.8167], ["N", 0.8188, 0.1666, 0.6212], ["Er", 0.7156, 0.3721, 0.7641], ["O", 0.9173, 0.7642, 0.9154], ["Er", 0.0251, 0.6571, 0.6515], ["O", 0.34, 0.6802, 0.9676], ["O", 0.7526, 0.3279, 0.8109], ["Ga", 0.086, 0.837, 0.8969], ["O", 0.8082, 0.6544, 0.9644], ["Ga", 0.2731, 0.5099, 0.827], ["Ga", 0.5046, 0.6876, 0.8757], ["Er", 0.7231, 0.5201, 0.8487], ["O", 0.2549, 0.3471, 0.914], ["O", 0.2765, 0.3442, 0.8387], ["O", 0.0149, 0.5008, 0.6194], ["O", 0.1162, 0.7664, 0.696], ["Ga", 0.5082, 0.8323, 0.9493], ["Ga", 0.7002, 0.9131, 0.8146], ["Er", 0.6377, 0.0053, 0.7601], ["O", 0.2709, 0.2568, 0.7577], ["O", 0.4967, 0.5085, 0.6186], ["N", 0.6249, 0.1074, 0.9052], ["N", 0.8243, 0.4747, 0.8874], ["Er", 0.645, 0.4848, 0.6464], ["O", 0.7959, 0.2035, 0.7368], ["Er", 0.3628, 0.9015, 0.6988], ["Ga", 0.7436, 0.039, 0.8814], ["Ga", 0.5215, 0.2452, 0.6962], ["O", 0.027, 0.5078, 0.9631], ["O", 0.0114, 0.0081, 0.6198], ["O", 0.3472, 0.1733, 0.6165], ["Ga", 0.7104, 0.2761, 0.8822], ["O", 0.6596, 0.8195, 0.6185], ["Er", 0.1478, 0.8893, 0.8238], ["O", 0.6674, 0.3305, 0.6188], ["Er", 0.7208, 0.7511, 0.9291], ["O", 0.3646, 0.945, 0.8479], ["Er", 0.8239, 0.8944, 0.6495], ["N", 0.5635, 0.5519, 0.8742], ["O", 0.0712, 0.9056, 0.8628], ["Er", 0.2096, 0.149, 0.649], ["N", 0.6727, 0.8473, 0.9645], ["Ga", 0.0257, 0.563, 0.7994], ["O", 0.0425, 0.9721, 0.6805], ["O", 0.168, 0.3395, 0.9651], ["Er", 0.3463, 0.5457, 0.6464], ["Er", 0.3829, 0.3291, 0.8764], ["O", 0.634, 0.396, 0.7214], ["O", 0.8313, 0.113, 0.7982], ["Er", 0.9865, 0.1385, 0.9367], ["Ga", 0.0015, 0.1034, 0.7005], ["O", 0.3526, 0.0961, 0.7138], ["Ga", 0.6567, 0.1572, 0.9448], ["N", 0.5967, 0.1438, 0.6769], ["N", 0.8529, 0.23, 0.864], ["N", 0.1359, 0.6758, 0.9045], ["Ga", 0.3486, 0.8422, 0.6301], ["N", 0.377, 0.5665, 0.7915], ["O", 0.9997, 0.0046, 0.9655], ["N", 0.3343, 0.1751, 0.9635], ["O", 0.1624, 0.8324, 0.9654], ["N", 0.7855, 0.6725, 0.6778], ["Ga", 0.9026, 0.8646, 0.7623], ["Ga", 0.4665, 0.7093, 0.721], ["Ga", 0.6974, 0.6023, 0.7162], ["Ga", 0.3496, 0.7233, 0.7776], ["O", 0.1566, 0.2729, 0.6801], ["O", 0.4886, 0.503, 0.9632], ["Ga", 0.7238, 0.1097, 0.6996], ["Er", 0.0366, 0.5303, 0.8669], ["O", 0.8395, 0.6602, 0.6199], ["Ga", 0.3054, 0.0014, 0.9495], ["N", 0.4969, 0.0055, 0.6171]]}, "structure_after_r2scan": {"lattice_angstrom": [[9.228, 5.328, 0.0], [-9.228, 5.328, 0.0], [0.0, 0.0, 47.023]], "sites_fractional": [["Si", 0.0035, 0.4977, 0.5844], ["Si", 0.1658, 0.8326, 0.5824], ["Si", 0.0008, 0.0013, 0.5842], ["Si", 0.1665, 0.3309, 0.5845], ["Si", 0.3349, 0.6681, 0.5792], ["Si", 0.3371, 0.1664, 0.5827], ["Si", 0.5003, 0.5012, 0.5831], ["Si", 0.6655, 0.832, 0.584], ["Si", 0.5011, 0.0014, 0.5813], ["Si", 0.6677, 0.3326, 0.5833], ["Si", 0.8342, 0.6648, 0.5849], ["Si", 0.8294, 0.1662, 0.585], ["C", 0.1652, 0.6657, 0.569], ["C", 0.3316, 0.9984, 0.5688], ["C", 0.1678, 0.1666, 0.5706], ["C", 0.3323, 0.4973, 0.5699], ["C", 0.5026, 0.8342, 0.5683], ["C", 0.5023, 0.3355, 0.57], ["C", 0.668, 0.6658, 0.5705], ["C", 0.8335, 0.0001, 0.5709], ["C", 0.6672, 0.1683, 0.569], ["C", 0.8362, 0.4997, 0.571], ["C", 0.9987, 0.833, 0.5709], ["C", 0.0012, 0.3312, 0.5708], ["Si", 0.1656, 0.6664, 0.529], ["Si", 0.3326, 0.9995, 0.5291], ["Si", 0.1662, 0.1667, 0.5298], ["Si", 0.3328, 0.4985, 0.5292], ["Si", 0.5013, 0.834, 0.5288], ["Si", 0.5008, 0.3339, 0.5295], ["Si", 0.6672, 0.6664, 0.5298], ["Si", 0.8333, 0.0001, 0.5302], ["Si", 0.667, 0.1672, 0.5293], ["Si", 0.8339, 0.4999, 0.53], ["Si", 0.9993, 0.8332, 0.5299], ["Si", 0.0002, 0.3327, 0.5301], ["C", 0.1667, 0.5, 0.516], ["C", 0.3333, 0.8333, 0.516], ["C", 0.1667, 1.0, 0.516], ["C", 0.3333, 0.3333, 0.516], ["C", 0.5, 0.6667, 0.516], ["C", 0.5, 0.1667, 0.516], ["C", 0.6667, 0.5, 0.516], ["C", 0.8333, 0.8333, 0.516], ["C", 0.6667, 1.0, 0.516], ["C", 0.8333, 0.3333, 0.516], ["C", 0.0, 0.6667, 0.516], ["C", 0.0, 0.1667, 0.516], ["Si", 0.1667, 0.5, 0.4757], ["Si", 0.3333, 0.8333, 0.4757], ["Si", 0.1667, 1.0, 0.4757], ["Si", 0.3333, 0.3333, 0.4757], ["Si", 0.5, 0.6667, 0.4757], ["Si", 0.5, 0.1667, 0.4757], ["Si", 0.6667, 0.5, 0.4757], ["Si", 0.8333, 0.8333, 0.4757], ["Si", 0.6667, 1.0, 0.4757], ["Si", 0.8333, 0.3333, 0.4757], ["Si", 0.0, 0.6667, 0.4757], ["Si", 0.0, 0.1667, 0.4757], ["C", 0.1667, 0.6667, 0.4623], ["C", 0.3333, 0.0, 0.4623], ["C", 0.1667, 0.1667, 0.4623], ["C", 0.3333, 0.5, 0.4623], ["C", 0.5, 0.8333, 0.4623], ["C", 0.5, 0.3333, 0.4623], ["C", 0.6667, 0.6667, 0.4623], ["C", 0.8333, 0.0, 0.4623], ["C", 0.6667, 0.1667, 0.4623], ["C", 0.8333, 0.5, 0.4623], ["C", 0.0, 0.8333, 0.4623], ["C", 0.0, 0.3333, 0.4623], ["Si", 0.1667, 0.6667, 0.4221], ["Si", 0.3333, 0.0, 0.4221], ["Si", 0.1667, 0.1667, 0.4221], ["Si", 0.3333, 0.5, 0.4221], ["Si", 0.5, 0.8333, 0.4221], ["Si", 0.5, 0.3333, 0.4221], ["Si", 0.6667, 0.6667, 0.4221], ["Si", 0.8333, 0.0, 0.4221], ["Si", 0.6667, 0.1667, 0.4221], ["Si", 0.8333, 0.5, 0.4221], ["Si", 0.0, 0.8333, 0.4221], ["Si", 0.0, 0.3333, 0.4221], ["C", 1.0, 0.5, 0.4089], ["C", 0.1667, 0.8333, 0.4089], ["C", 0.0, 0.0, 0.4089], ["C", 0.1667, 0.3333, 0.4089], ["C", 0.3333, 0.6667, 0.4089], ["C", 0.3333, 0.1667, 0.4089], ["C", 0.5, 0.5, 0.4089], ["C", 0.6667, 0.8333, 0.4089], ["C", 0.5, 1.0, 0.4089], ["C", 0.6667, 0.3333, 0.4089], ["C", 0.8333, 0.6667, 0.4089], ["C", 0.8333, 0.1667, 0.4089], ["Si", 1.0, 0.5, 0.3686], ["Si", 0.1667, 0.8333, 0.3686], ["Si", 0.0, 0.0, 0.3686], ["Si", 0.1667, 0.3333, 0.3686], ["Si", 0.3333, 0.6667, 0.3686], ["Si", 0.3333, 0.1667, 0.3686], ["Si", 0.5, 0.5, 0.3686], ["Si", 0.6667, 0.8333, 0.3686], ["Si", 0.5, 1.0, 0.3686], ["Si", 0.6667, 0.3333, 0.3686], ["Si", 0.8333, 0.6667, 0.3686], ["Si", 0.8333, 0.1667, 0.3686], ["C", 0.1667, 0.6667, 0.3552], ["C", 0.3333, 0.0, 0.3552], ["C", 0.1667, 0.1667, 0.3552], ["C", 0.3333, 0.5, 0.3552], ["C", 0.5, 0.8333, 0.3552], ["C", 0.5, 0.3333, 0.3552], ["C", 0.6667, 0.6667, 0.3552], ["C", 0.8333, 0.0, 0.3552], ["C", 0.6667, 0.1667, 0.3552], ["C", 0.8333, 0.5, 0.3552], ["C", 0.0, 0.8333, 0.3552], ["C", 0.0, 0.3333, 0.3552], ["H", 0.1667, 0.6667, 0.3324], ["H", 0.3333, 0.0, 0.3324], ["H", 0.1667, 0.1667, 0.3324], ["H", 0.3333, 0.5, 0.3324], ["H", 0.5, 0.8333, 0.3324], ["H", 0.5, 0.3333, 0.3324], ["H", 0.6667, 0.6667, 0.3324], ["H", 0.8333, 0.0, 0.3324], ["H", 0.6667, 0.1667, 0.3324], ["H", 0.8333, 0.5, 0.3324], ["H", 0.0, 0.8333, 0.3324], ["H", 0.0, 0.3333, 0.3324], ["Si", 0.0048, 0.5007, 0.9979], ["Si", 0.1619, 0.8302, 0.9999], ["Si", 0.999, 0.9983, 1.0], ["Si", 0.1647, 0.333, 0.0005], ["Si", 0.3328, 0.6676, 0.002], ["Si", 0.3338, 0.1689, 0.9995], ["Si", 0.4998, 0.5024, 0.9988], ["Si", 0.6685, 0.8356, 1.0], ["Si", 0.4949, 0.9968, 0.9998], ["Si", 0.6698, 0.3336, 0.9971], ["Si", 0.8275, 0.664, 0.9986], ["Si", 0.8312, 0.1645, 0.9994], ["C", 0.1651, 0.6657, 0.0135], ["C", 0.3305, 0.9996, 0.013], ["C", 0.1664, 0.1672, 0.0132], ["C", 0.3321, 0.4991, 0.0133], ["C", 0.4998, 0.8343, 0.0139], ["C", 0.5035, 0.3359, 0.0118], ["C", 0.6646, 0.6661, 0.0131], ["C", 0.8347, 0.002, 0.0136], ["C", 0.6644, 0.1653, 0.0119], ["C", 0.8352, 0.4993, 0.0113], ["C", 0.9958, 0.8302, 0.0128], ["C", 0.9979, 0.3322, 0.0123], ["Si", 0.1657, 0.6662, 0.0535], ["Si", 0.3328, 0.0, 0.0533], ["Si", 0.1665, 0.1667, 0.0534], ["Si", 0.3334, 0.4996, 0.0536], ["Si", 0.5002, 0.8339, 0.0537], ["Si", 0.5014, 0.3342, 0.0527], ["Si", 0.6662, 0.6662, 0.0532], ["Si", 0.8337, 0.0006, 0.0535], ["Si", 0.6661, 0.1664, 0.053], ["Si", 0.8337, 0.4998, 0.0525], ["Si", 0.9988, 0.8325, 0.0531], ["Si", 0.9995, 0.3331, 0.0531], ["C", 0.1667, 0.5, 0.0668], ["C", 0.3333, 0.8333, 0.0668], ["C", 0.1667, 1.0, 0.0668], ["C", 0.3333, 0.3333, 0.0668], ["C", 0.5, 0.6667, 0.0668], ["C", 0.5, 0.1667, 0.0668], ["C", 0.6667, 0.5, 0.0668], ["C", 0.8333, 0.8333, 0.0668], ["C", 0.6667, 1.0, 0.0668], ["C", 0.8333, 0.3333, 0.0668], ["C", 0.0, 0.6667, 0.0668], ["C", 0.0, 0.1667, 0.0668], ["Si", 0.1667, 0.5, 0.1071], ["Si", 0.3333, 0.8333, 0.1071], ["Si", 0.1667, 1.0, 0.1071], ["Si", 0.3333, 0.3333, 0.1071], ["Si", 0.5, 0.6667, 0.1071], ["Si", 0.5, 0.1667, 0.1071], ["Si", 0.6667, 0.5, 0.1071], ["Si", 0.8333, 0.8333, 0.1071], ["Si", 0.6667, 1.0, 0.1071], ["Si", 0.8333, 0.3333, 0.1071], ["Si", 0.0, 0.6667, 0.1071], ["Si", 0.0, 0.1667, 0.1071], ["C", 0.1667, 0.6667, 0.1205], ["C", 0.3333, 0.0, 0.1205], ["C", 0.1667, 0.1667, 0.1205], ["C", 0.3333, 0.5, 0.1205], ["C", 0.5, 0.8333, 0.1205], ["C", 0.5, 0.3333, 0.1205], ["C", 0.6667, 0.6667, 0.1205], ["C", 0.8333, 0.0, 0.1205], ["C", 0.6667, 0.1667, 0.1205], ["C", 0.8333, 0.5, 0.1205], ["C", 0.0, 0.8333, 0.1205], ["C", 0.0, 0.3333, 0.1205], ["Si", 0.1667, 0.6667, 0.1606], ["Si", 0.3333, 0.0, 0.1606], ["Si", 0.1667, 0.1667, 0.1606], ["Si", 0.3333, 0.5, 0.1606], ["Si", 0.5, 0.8333, 0.1606], ["Si", 0.5, 0.3333, 0.1606], ["Si", 0.6667, 0.6667, 0.1606], ["Si", 0.8333, 0.0, 0.1606], ["Si", 0.6667, 0.1667, 0.1606], ["Si", 0.8333, 0.5, 0.1606], ["Si", 0.0, 0.8333, 0.1606], ["Si", 0.0, 0.3333, 0.1606], ["C", 1.0, 0.5, 0.1739], ["C", 0.1667, 0.8333, 0.1739], ["C", 0.0, 0.0, 0.1739], ["C", 0.1667, 0.3333, 0.1739], ["C", 0.3333, 0.6667, 0.1739], ["C", 0.3333, 0.1667, 0.1739], ["C", 0.5, 0.5, 0.1739], ["C", 0.6667, 0.8333, 0.1739], ["C", 0.5, 1.0, 0.1739], ["C", 0.6667, 0.3333, 0.1739], ["C", 0.8333, 0.6667, 0.1739], ["C", 0.8333, 0.1667, 0.1739], ["Si", 1.0, 0.5, 0.2142], ["Si", 0.1667, 0.8333, 0.2142], ["Si", 0.0, 0.0, 0.2142], ["Si", 0.1667, 0.3333, 0.2142], ["Si", 0.3333, 0.6667, 0.2142], ["Si", 0.3333, 0.1667, 0.2142], ["Si", 0.5, 0.5, 0.2142], ["Si", 0.6667, 0.8333, 0.2142], ["Si", 0.5, 1.0, 0.2142], ["Si", 0.6667, 0.3333, 0.2142], ["Si", 0.8333, 0.6667, 0.2142], ["Si", 0.8333, 0.1667, 0.2142], ["C", 0.1667, 0.6667, 0.2276], ["C", 0.3333, 0.0, 0.2276], ["C", 0.1667, 0.1667, 0.2276], ["C", 0.3333, 0.5, 0.2276], ["C", 0.5, 0.8333, 0.2276], ["C", 0.5, 0.3333, 0.2276], ["C", 0.6667, 0.6667, 0.2276], ["C", 0.8333, 0.0, 0.2276], ["C", 0.6667, 0.1667, 0.2276], ["C", 0.8333, 0.5, 0.2276], ["C", 0.0, 0.8333, 0.2276], ["C", 0.0, 0.3333, 0.2276], ["H", 0.1667, 0.6667, 0.2503], ["H", 0.3333, 0.0, 0.2503], ["H", 0.1667, 0.1667, 0.2503], ["H", 0.3333, 0.5, 0.2503], ["H", 0.5, 0.8333, 0.2503], ["H", 0.5, 0.3333, 0.2503], ["H", 0.6667, 0.6667, 0.2503], ["H", 0.8333, 0.0, 0.2503], ["H", 0.6667, 0.1667, 0.2503], ["H", 0.8333, 0.5, 0.2503], ["H", 0.0, 0.8333, 0.2503], ["H", 0.0, 0.3333, 0.2503], ["Ga", 0.648, 0.1493, 0.6368], ["N", 0.3105, 0.725, 0.7375], ["N", 0.4598, 0.7355, 0.9123], ["O", 0.1352, 0.3884, 0.7299], ["Ga", 0.5734, 0.6192, 0.7754], ["O", 0.6036, 0.463, 0.7901], ["O", 0.8333, 0.9792, 0.9085], ["O", 0.8282, 0.1665, 0.9631], ["O", 0.2697, 0.9774, 0.9104], ["O", 0.9585, 0.6097, 0.8307], ["Ga", 0.3348, 0.3301, 0.9483], ["Er", 0.982, 0.2921, 0.6514], ["N", 0.6238, 0.8777, 0.8534], ["N", 0.726, 0.8123, 0.782], ["Ga", 0.8666, 0.2445, 0.8246], ["N", 0.3147, 0.6364, 0.8556], ["Er", 0.9928, 0.2361, 0.7585], ["O", 0.173, 0.3317, 0.6216], ["Er", 0.072, 0.5481, 0.722], ["N", 0.4847, 0.9906, 0.9614], ["O", 0.1683, 0.8233, 0.6182], ["O", 0.3887, 0.5729, 0.6881], ["O", 0.5506, 0.272, 0.8562], ["Er", 0.2781, 0.0532, 0.7595], ["O", 0.1967, 0.7167, 0.7977], ["Er", 0.2281, 0.5526, 0.9316], ["O", 0.9976, 0.4658, 0.6785], ["O", 0.2874, 0.7436, 0.663], ["O", 0.4416, 0.3264, 0.6749], ["O", 0.6883, 0.3279, 0.9614], ["Er", 0.3205, 0.3719, 0.7145], ["O", 0.0713, 0.9125, 0.7813], ["Er", 0.389, 0.8857, 0.8918], ["O", 0.9765, 0.0434, 0.7383], ["Ga", 0.4248, 0.8079, 0.8344], ["Er", 0.3718, 0.3347, 0.797], ["O", 0.3261, 0.109, 0.8055], ["O", 0.5704, 0.9066, 0.7157], ["N", 0.528, 0.5803, 0.7359], ["Er", 0.5207, 0.1195, 0.8184], ["O", 0.9515, 0.4578, 0.7645], ["N", 0.8465, 0.0626, 0.6767], ["N", 0.8674, 0.7008, 0.7369], ["Er", 0.902, 0.5623, 0.9331], ["O", 0.5342, 0.134, 0.7689], ["O", 0.3388, 0.6762, 0.614], ["Ga", 0.9514, 0.7766, 0.7012], ["N", 0.503, 0.8836, 0.7987], ["O", 0.0599, 0.4106, 0.8177], ["N", 0.8198, 0.1733, 0.6208], ["Er", 0.7087, 0.3599, 0.7644], ["O", 0.9204, 0.757, 0.9153], ["Er", 0.0335, 0.6482, 0.6517], ["O", 0.3385, 0.6758, 0.967], ["O", 0.7459, 0.3138, 0.8109], ["Ga", 0.0876, 0.8212, 0.8966], ["O", 0.8084, 0.6505, 0.964], ["Ga", 0.2712, 0.4986, 0.827], ["Ga", 0.5025, 0.6777, 0.8759], ["Er", 0.7206, 0.5038, 0.8488], ["O", 0.2661, 0.3501, 0.913], ["O", 0.2775, 0.3339, 0.8382], ["O", 0.0185, 0.4988, 0.6196], ["O", 0.1075, 0.7473, 0.6979], ["Ga", 0.5078, 0.827, 0.9489], ["Ga", 0.6938, 0.9008, 0.8136], ["Er", 0.6294, 0.9956, 0.7598], ["O", 0.2757, 0.2484, 0.7567], ["O", 0.494, 0.5059, 0.6192], ["N", 0.6216, 0.0971, 0.905], ["N", 0.8216, 0.4642, 0.8875], ["Er", 0.6367, 0.4755, 0.6465], ["O", 0.7919, 0.1827, 0.7358], ["Er", 0.3478, 0.8822, 0.7003], ["Ga", 0.7429, 0.0303, 0.8813], ["Ga", 0.5176, 0.2318, 0.6966], ["O", 0.0258, 0.5053, 0.9627], ["O", 0.009, 0.0058, 0.62], ["O", 0.3441, 0.1703, 0.617], ["Ga", 0.7073, 0.2656, 0.8819], ["O", 0.6629, 0.8217, 0.6186], ["Er", 0.1495, 0.8767, 0.8227], ["O", 0.6648, 0.3306, 0.619], ["Er", 0.7335, 0.7571, 0.9302], ["O", 0.3662, 0.9378, 0.847], ["Er", 0.8244, 0.8702, 0.6484], ["N", 0.5631, 0.5439, 0.872], ["O", 0.0734, 0.8837, 0.8618], ["Er", 0.2001, 0.1349, 0.6482], ["N", 0.6719, 0.8437, 0.9644], ["Ga", 0.0202, 0.5475, 0.7992], ["O", 0.0409, 0.9525, 0.6793], ["O", 0.1661, 0.3346, 0.9644], ["Er", 0.3387, 0.5363, 0.6448], ["Er", 0.3848, 0.3262, 0.8755], ["O", 0.6317, 0.381, 0.7223], ["O", 0.8248, 0.1017, 0.7969], ["Er", 0.9818, 0.1356, 0.938], ["Ga", 0.9959, 0.0818, 0.6994], ["O", 0.3509, 0.0778, 0.7147], ["Ga", 0.6539, 0.1514, 0.9448], ["N", 0.5967, 0.1362, 0.6766], ["N", 0.8491, 0.2201, 0.8635], ["N", 0.1321, 0.6601, 0.9041], ["Ga", 0.3489, 0.8428, 0.6303], ["N", 0.373, 0.5532, 0.7912], ["O", 0.9957, 0.9998, 0.9652], ["N", 0.3333, 0.1699, 0.9628], ["O", 0.1621, 0.8294, 0.9653], ["N", 0.7761, 0.656, 0.6782], ["Ga", 0.8984, 0.8488, 0.7623], ["Ga", 0.4583, 0.694, 0.7198], ["Ga", 0.688, 0.5852, 0.7162], ["Ga", 0.3435, 0.7086, 0.777], ["O", 0.1492, 0.2529, 0.6803], ["O", 0.4857, 0.498, 0.9634], ["Ga", 0.7162, 0.0877, 0.698], ["Er", 0.0303, 0.5179, 0.8665], ["O", 0.8348, 0.6598, 0.6206], ["Ga", 0.3059, 0.9959, 0.9492], ["N", 0.498, 0.0036, 0.6172]]}, "definitions": "The barrier for holes is the channel's valence edge less the insulator's, and that for electrons is the insulator's conduction edge less the channel's. By our own rule, the glass's valence edge passes over one filled level for every 20 anions, which in oxides usually puts it 0.2 to 0.7 eV under the highest, and with nitrogen can put it further. Its conduction edge passes over up to as many empty levels that are spread over fewer than ten atoms.", "run_times": ["r²SCAN and HSE06 on the channel's crystal in our DFT code (8 atoms): 8 s on 16 vCPUs (Intel Xeon).", "melt, quench and vibrations of the glass with PET-MAD, 6 runs (115 atoms): 1,894 to 1,980 s each on 4 vCPUs (AMD EPYC).", "r²SCAN relaxation of the glass in our DFT code, 6 runs (115 atoms): 188 to 830 s each on 16 vCPUs (AMD EPYC, Intel Xeon).", "levels of the glass in our DFT code, once with HSE06 and twice with dielectric-dependent PBE0, 6 runs (115 atoms): 333 to 628 s each on 16 vCPUs (AMD EPYC, Intel Xeon).", "melt and quench of the insulator on the channel with PET-MAD, 10 runs (289 atoms): 849 to 2,243 s each on 16 vCPUs (AMD EPYC, Intel Xeon).", "r²SCAN relaxation of the stack in our DFT code, 10 runs (385 atoms): 232 to 567 s each on 16 vCPUs (AMD EPYC, Intel Xeon)."]}